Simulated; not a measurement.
{"material": "amorphous In₅₄Sn₂₄Zn₁₄Si₈ oxide", "nominal_atomic_percent": {"In": 20.85, "O": 61.39, "Si": 3.09, "Sn": 9.27, "Zn": 5.41}, "how_its_cells_were_made": "The learned potential PET-MAD-S 1.6 cooled 6 melts of about 98 atoms (starting temperature 3600 to 3900 K) at 80 to 86 K/ps, with its pressure corrected to DFT's, to 45% of their starting temperature, and then to 300 K in a few ps. VASP, in r²SCAN+rVV10 without spin, then relaxed each glass's atoms and volume at 0 K. Springs kept the hot anions from pairing. So fast a quench leaves more disorder than a real glass has, and the composition may really crystallise or unmix.", "cell": "Number 6 of 6. One cell's values scatter about the glass's.", "atoms_in_the_cell": {"In": 20, "O": 59, "Si": 3, "Sn": 9, "Zn": 5}, "structure": {"method": "A learned potential's quench, last relaxed in r²SCAN+rVV10 by our DFT code.", "cubic_cell_side_angstrom": 10.747, "positions_angstrom": {"In": [[10.53, 9.18, 7.39], [6.0, 3.75, 1.85], [10.32, 6.3, 5.28], [8.36, 1.73, 7.28], [5.67, 0.88, 8.94], [3.34, 2.45, 0.09], [3.11, 6.87, 3.89], [4.96, 6.99, 8.03], [2.01, 3.74, 3.33], [3.18, 2.29, 7.53], [8.45, 5.37, 10.53], [7.26, 8.57, 9.92], [4.03, 9.36, 10.41], [8.78, 3.69, 4.3], [0.34, 3.79, 0.14], [0.49, 1.26, 5.44], [8.53, 1.67, 10.59], [5.41, 1.44, 5.08], [5.11, 9.25, 3.59], [4.36, 6.07, 0.43]], "O": [[3.99, 8.47, 5.1], [0.39, 8.18, 1.42], [7.05, 10.61, 10.3], [4.4, 9.89, 8.41], [6.41, 4.97, 0.06], [10.46, 5.8, 0.5], [9.36, 6.81, 3.3], [2.52, 8.91, 2.75], [6.83, 7.68, 3.68], [1.07, 7.21, 4.2], [4.11, 4.06, 1.06], [9.1, 4.71, 8.43], [1.63, 2.85, 1.39], [3.06, 7.61, 7.35], [8.38, 7.88, 0.82], [4.7, 3.27, 6.25], [1.96, 10.05, 0.3], [10.7, 4.57, 3.65], [9.11, 3.53, 0.56], [6.95, 2.04, 1.3], [8.52, 7.05, 9.27], [6.77, 8.06, 7.62], [5.59, 5.62, 5.0], [9.82, 9.8, 9.32], [7.25, 4.98, 3.02], [7.42, 2.09, 4.8], [4.54, 0.71, 0.13], [1.23, 4.39, 9.14], [3.74, 0.68, 6.22], [6.34, 5.43, 7.82], [3.11, 4.9, 4.79], [10.38, 0.94, 0.61], [7.29, 2.38, 9.02], [1.26, 9.89, 5.66], [6.55, 0.67, 7.06], [10.08, 1.93, 8.76], [4.56, 2.72, 9.01], [9.41, 0.18, 6.17], [0.62, 7.65, 8.85], [8.48, 5.36, 5.63], [2.17, 5.65, 2.28], [7.77, 10.37, 2.39], [1.52, 10.23, 8.08], [5.36, 7.67, 10.02], [0.79, 5.45, 6.81], [4.91, 6.35, 2.62], [9.77, 9.58, 3.74], [9.38, 7.71, 6.54], [2.89, 7.68, 0.42], [3.62, 5.7, 9.14], [5.31, 9.18, 1.48], [4.98, 0.57, 3.19], [4.95, 3.31, 3.72], [1.69, 1.72, 3.8], [9.76, 1.76, 3.64], [9.66, 2.93, 6.15], [6.74, 10.1, 4.81], [2.05, 1.76, 9.42], [1.41, 2.65, 6.68]], "Si": [[6.25, 6.15, 3.58], [1.92, 8.71, 1.25], [4.62, 4.28, 4.98]], "Sn": [[1.84, 6.24, 8.38], [10.72, 3.73, 7.67], [0.27, 6.27, 2.37], [8.47, 8.46, 2.68], [0.63, 0.37, 9.68], [6.05, 0.3, 1.47], [3.03, 9.61, 6.78], [8.44, 0.36, 4.24], [8.13, 6.28, 7.42]], "Zn": [[10.16, 7.94, 10.33], [0.92, 9.16, 3.94], [6.07, 3.98, 9.03], [0.44, 1.42, 2.28], [6.81, 9.55, 6.57]]}}, "density": {"method": "The volume that VASP's r²SCAN+rVV10 gave after the learned potential's quench.", "known_error": "It was 4% from the measured density (root mean square) in 45 oxide glasses and dense films.", "g_per_cm3": 6.31}, "thermal_conductivity": {"method": "Calculated by the harmonic theory of Allen and Feldman, in r²SCAN+rVV10 without spin, by our plane-wave PAW DFT code. That relaxed the cell's atoms again at its volume, to 0.003 eV/Å, and found its force constants by perturbation theory, at 500 eV and Γ. They were interpolated to 4×4×4 wavevectors, with the long-ranged forces of the Born charges. A mode's diffusivity sums its couplings to the others by the heat flux, and we gave that sum's delta function a Gaussian's standard deviation of 1.1 meV, which is four spacings of the lower half of the modes. The modes have Bose–Einstein statistics, and the structure is frozen at every temperature. Anharmonicity, the long free paths of sound waves, any electrons' heat and a film's interfaces are left out.", "known_error": "It usually reads low, and it failed its check on films. For about 55 bulk oxide glasses at room temperature, it gave a median 0.8 of the measured value, and 0.65 to 1.1 for eight in ten. About a quarter of those were measured as diffusivities, which we multiplied by our own heat capacities. For 19 oxide and nitride films the median was 0.8 too, but that range was 0.5 to 1.6, and it predicted the changes between one laboratory's films no better than assuming none. In–Zn and In–Ga–Zn oxides read 0.45 to 0.75, and no oxide of Hf or Zr could be checked. Other temperatures are nearly unchecked, and the cold values can be much lower still, as Si₃N₄'s was at 100 K.", "at_300_k_w_per_m_k": 0.702, "along_x_y_and_z_at_300_k_w_per_m_k": [0.732, 0.698, 0.675], "by_temperature_w_per_m_k": {"100 K": 0.391, "150 K": 0.516, "200 K": 0.602, "250 K": 0.661, "300 K": 0.702, "400 K": 0.751, "500 K": 0.778, "600 K": 0.793}}, "dielectric_response": {"method": "Perturbation theory in r²SCAN+rVV10 by our DFT code, on a shifted 2×2×2 mesh, with the ions' part from the harmonic modes at Γ. One soft mode can dominate that part in a cell.", "known_error": "These weren't themselves checked against measurements. In 356 oxide cells both constants were a median 2% above those of a method in VASP, whose static constant erred by about 25% against measured oxides. That one was 1.6 to 1.8 times too high for five of nine films with much La or Zr, and only 0.4 to 0.6 of the four highest measured constants, those of Nb₂O₅, SrTa₂O₆, LaLuO₃ and a bismuth borate.", "electronic_dielectric_constant": 4.19, "static_dielectric_constant": 13.5, "mean_born_charges_e": {"In": 3.27, "O": -2.06, "Si": 3.24, "Sn": 3.96, "Zn": 2.14}}, "run_times": ["r²SCAN+rVV10 relaxation, perturbation theory with a field and Allen–Feldman sums in our DFT code (96 atoms): 585 s on 16 vCPUs (AMD EPYC)."]}